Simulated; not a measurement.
{"formula": "Ti3Fe2Rh", "space_group": "P4/mmm", "property": "Bader charges", "method": {"name": "r²SCAN, with Bader's analysis of the density", "program": "our DFT code", "known_error": "In our tests on over 100 crystals, our DFT code's and VASP's mean charges of an element differed by 0.01 e in the median, and by about 0.3 e at most, in perchlorates, where our DFT code's match a calculation with all the electrons."}, "notes": ["Sites are numbered by element in the order of the structure's list, and are given only where an element's atoms differ by 0.05 e or more.", "A Bader charge is not an oxidation state: in a salt it's usually smaller, and in an alloy it also counts how the atoms share the space.", "Our own script averages the atoms' charges, and gives any maximum of the density on a bond between two like atoms of a non-metal or metalloid to those atoms.", "Electrons between the atoms, as in an electride, count as an atom's unless the density has a maximum there.", "The remaining notes are on the crystal's structure and ground state.", "r²SCAN can give a metal moments that are too large, or that the real one lacks, and can choose the wrong order."], "values": {"mean_charges_e": {"Ti": 1.3, "Fe": -1.23, "Rh": -1.44}, "charges_of_unlike_sites_e": {"Ti1": 1.24, "Ti2": 1.33}, "mean_basin_volumes_Å3": {"Ti": 9.8, "Fe": 16.6, "Rh": 19.9}}, "structure": {"cell": {"a": 3.006, "c": 9.128}, "sites": [["Ti", "1a", 0, 0, 0], ["Ti", "2g", 0, 0, 0.321], ["Fe", "2h", 0.5, 0.5, 0.1665], ["Rh", "1d", 0.5, 0.5, 0.5]], "relaxed_in": "r²SCAN", "starting_structure": "a calculated one from the Alexandria database"}, "ground_state": {"method": "r²SCAN", "program": "our DFT code", "energy_above_hull_meV_per_atom": 0, "magnetic_order": "ferrimagnetic"}, "run_times": {"this_property": ["Our DFT code, r²SCAN single point with Bader charges (6 atoms, 1,024 k-points, spin-polarised): 49 s on 4 vCPUs (AMD EPYC)."]}}